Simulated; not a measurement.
{"formula": "Li2Ba2SbAs", "space_group": "P-6m2", "property": "point defect", "of": {"defect": "Li vacancy", "site": ["Li", "1a", 0, 0, 0]}, "method": {"name": "r²SCAN+rVV10 supercell at one k-point, searched from several starting structures in PBEsol, corrected for its size, and set against HSE06's band edges", "program": "VASP 6.6.1, with our DFT code for the band edges and the permittivity, and pydefect 0.10.1 for the correction", "known_error": "This sort of defect wasn't checked systematically, but donors' levels deeper than 0.1 eV were 0.4 eV from measured ones on average, and anion vacancies' 0.6 eV, and localised holes were up to 0.8 eV too deep; formation energies were 0.5 eV off for Schottky and Frenkel pairs, nearly all in halides, and a like calculation of neutral oxygen vacancies was 0.8 eV off."}, "notes": ["Charges from +1 to −1 were calculated, in a supercell of 48 atoms whose images lie 9.5 Å apart. There, at one mean-value k-point, away from Γ, VASP relaxed seven defect structures with PBEsol, and then, with r²SCAN+rVV10, the best at each charge that the defect held. A relaxation stops, often at its first step in the second functional, once it is predicted to gain under 4 meV more in the first or 8 meV in the second, and that gain is counted. One that runs out of steps may have up to 50 meV left. The size correction (after Kumagai and Oba) uses a static permittivity of 17 to 29 by axis. Of two sites it is on the one that is lowest at a charge of −1, by 0.30 eV in PBEsol. Its other charges were started only there, and on another site its levels may differ.", "The remaining notes are on the crystal's structure and ground state.", "Without spin–orbit coupling, a narrow gap in r²SCAN+rVV10 of a compound of Sb, Te, Hg or Tl can be too wide as well as too narrow.", "With spin–orbit coupling a gap in r²SCAN+rVV10 is usually too narrow, so it needn't be nearer the real one than the gap without."], "caution": "Some of these results are doubtful; see the notes after them.", "values": {"host_band_gap_eV": 1.34, "stable_charges": [0, -1], "further_charges_may_be_stable": true, "transition_levels": [{"charges": "0/-1", "above_valence_band_eV": 0.04, "below_conduction_band_eV": 1.3}], "formation_energy_with_fermi_level_at_valence_band_top_eV": {"0": 0.59, "-1": 0.63}, "formation_energy_with_fermi_level_in_mid_gap_eV": -0.05, "growth_for_these_energies": {"favours_the_defect": "most", "chemical_potentials_from_elements_at_0_K_eV": {"Li": -0.95}, "in_equilibrium_with": ["the phases into which the crystal would decompose, in its place", "solid LiBaAs (structure by analogy)", "solid Ba₅As₄ (structure by analogy)", "solid Li₄Ba₃As₄ from the Materials Project"]}, "opposite_growth": {"chemical_potentials_from_elements_at_0_K_eV": {"Li": 0.0}, "in_equilibrium_with": ["the phases into which the crystal would decompose, in its place", "elemental Li"], "adds_to_formation_energy_eV": 0.95}, "unpaired_electrons": {"0": 1, "-1": 0}}, "structure": {"cell": {"a": 4.76, "c": 8.955}, "sites": [["Li", "1a", 0, 0, 0], ["Li", "1d", "1/3", "2/3", 0.5], ["Ba", "2i", "2/3", "1/3", 0.2402], ["Sb", "1b", 0, 0, 0.5], ["As", "1c", "1/3", "2/3", 0]], "relaxed_in": "r²SCAN+rVV10", "starting_structure": "a calculated one from the Open Quantum Materials Database"}, "ground_state": {"method": "r²SCAN+rVV10", "program": "our DFT code", "energy_above_hull_meV_per_atom": 14, "magnetic_order": "none"}, "notes_on_the_results": {"notes": ["Aligned by the mean electrostatic potential, HSE06's valence-band top lies 0.20 eV below r²SCAN+rVV10's, and its conduction-band bottom 0.12 eV above r²SCAN+rVV10's, whose gap is 1.03 eV with the supercell's settings. These values leave out spin–orbit coupling, which narrows the ground state's gap by 0.16 eV. Unless it is said below, a deep level stays put while those edges move, so its depth changes by that edge's shift.", "At the level (0/−1) the hole is localised on and around one As (one with 6 Ba and 2 Li neighbours). Its energy is taken from the orbital that it empties, in the distorted cell with that orbital filled, since r²SCAN would spread it out, and moves with the valence-band top from r²SCAN to HSE06. In our tests holes that spread this far over their neighbours came out 0.2 to 0.3 eV too deep in a cell of the usual size. So this acceptor may really be shallow. It isn't known whether the defect can turn positive, since no starting structure put a second hole into the first one's distortion.", "At a charge of −1, its 3 nearest As (at first 2.75 Å away) move about 0.1 Å outwards. At a charge of 0 the defect has the localised hole. 36% of its orbital is on one As, with 28% in all on two more As, up to 4.5 Å away. The first As's 2 bonds to Li, of 2.69 Å, lengthen by 0.01 Å, and its 6 bonds to Ba, of 3.38 to 3.43 Å, lengthen by between 0.04 and 0.09 Å.", "These energies put the crystal 14 meV per atom above its competing phases of other formulas, which is within the functional's error, so it is taken as level with them, which narrows the chemical potentials' range or fixes them.", "These further numbers aren't settled. The distortion that traps the hole costs 0.26 eV, so that its light would peak at 1.04 eV.", "With the Fermi level less than 0.72 eV below the conduction-band bottom its energy is below zero, so it would form until it had pushed the Fermi level back."]}, "run_times": {"this_property": ["Our DFT code, r²SCAN single point, 2 runs (6 atoms): 8 s (75 k-points) and 16 s (320 k-points) on 4 vCPUs (Intel Xeon).", "Our DFT code, r²SCAN single point with band energies, 3 runs (6 atoms): from 9 s (75 k-points, bands at 18 k-points) to 17 s (75 k-points, bands at 56 k-points) on 4 vCPUs (Intel Xeon), summing to 39 s.", "Our DFT code, HSE06 single point with band energies (6 atoms, 108 k-points, bands at 1 k-point): 53 s on 16 vCPUs (Intel Xeon).", "Our DFT code, r²SCAN DFPT Γ-point phonons, permittivity and Born charges with their ground state (6 atoms, 196 k-points, further k-points of its own for the field's response): 49 s on 16 vCPUs (Intel Xeon).", "pydefect, finite-size charge corrections, 10 runs: 2 to 3 s each on 4 vCPUs, summing to 27 s.", "Its runs, timed or not, include those on the perfect crystal, and any on an element, but not those behind its hull of competing phases."]}}